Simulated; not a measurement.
{"formula": "MgSeO4", "space_group": "Pnma", "property": "point defect", "of": {"defect": "interstitial H"}, "method": {"name": "r²SCAN supercell at one k-point, searched from several starting structures in PBEsol, corrected for its size, and set against HSE06's band edges", "program": "VASP 6.6.1, with our DFT code for the band edges and the permittivity, and pydefect 0.10.1 for the correction"}, "notes": ["Charges from +1 to −1 were calculated, in a supercell of 96 atoms whose images lie 11.3 Å apart. There, at one mean-value k-point, away from Γ, VASP relaxed eleven defect structures with PBEsol, and then, with r²SCAN, the best at each charge that the defect held. A relaxation stops, often at its first step in the second functional, once it is predicted to gain under 4 meV more in the first or 8 meV in the second, and that gain is counted. One that runs out of steps may have up to 50 meV left. The size correction (after Kumagai and Oba) uses a static permittivity of 7.2 to 8.5 by axis.", "The remaining notes are on the crystal's structure and ground state.", "The gap in r²SCAN is typically 20 to 30% too narrow, by our tests."], "caution": "Some of these results are doubtful; see the notes after them.", "structure": {"cell": {"a": 9.035, "b": 6.712, "c": 4.918}, "sites": [["Mg", "4a", 0, 0, 0], ["Se", "4c", 0.1808, 0.25, 0.4756], ["O", "4c", 0.1219, 0.25, 0.7941], ["O", "4c", 0.3644, 0.25, 0.4444], ["O", "8d", 0.1247, 0.0467, 0.3281]], "relaxed_in": "r²SCAN", "starting_structure": "a calculated one from the Materials Project"}, "values": {"host_band_gap_eV": 5.63, "stable_charges": [1, 0, -1], "transition_levels": [{"charges": "+1/0", "above_valence_band_eV": 3.28, "below_conduction_band_eV": 2.35}, {"charges": "0/-1", "above_valence_band_eV": 3.39, "below_conduction_band_eV": 2.24}], "formation_energy_with_fermi_level_at_valence_band_top_eV": {"+1": -1.67, "0": 1.61, "-1": 5.0}, "formation_energy_with_fermi_level_in_mid_gap_eV": 1.15, "growth_for_these_energies": {"chemical_potentials_from_elements_at_0_K_eV": {"H": -1.49}, "in_equilibrium_with": ["solid MgSeO₃ (structure by analogy)", "solid MgSeO₄·H₂O from the Materials Project"]}, "unpaired_electrons": {"+1": 0, "0": 1, "-1": 0}, "capture_of_a_carrier": {"charge_before": 0, "captures": "hole", "zero_phonon_line_eV": 3.28, "relaxation_energy_eV": 2.14, "mean_phonon_energy_meV": 41, "huang_rhys_factor": 51.7, "classical_barrier_to_nonradiative_capture_eV": 0.15, "emission_peak_if_radiative_eV": 1.14, "emission_width_at_300_K_eV": 0.86}}, "ground_state": {"method": "r²SCAN", "program": "our DFT code", "energy_above_hull_meV_per_atom": 0, "magnetic_order": "none"}, "notes_on_the_results": {"notes": ["Aligned by the mean electrostatic potential, HSE06's valence-band top lies 0.87 eV below r²SCAN's, and its conduction-band bottom 0.48 eV above r²SCAN's, whose gap is 4.27 eV with the supercell's settings. Unless it is said below, a deep level stays put while those edges move, so its depth changes by that edge's shift.", "At a charge of +1, it has 1 O at 1.06 Å. At a charge of 0, with one unpaired electron and 74% of the atoms' spin on two O and one Se, it has 1 O at 0.99 Å. At a charge of −1, it has 1 O at 0.97 Å, and one O atom has moved 0.8 Å off its site.", "By these energies the crystal can't form from O₂ at 1000 K and 1 bar (−1.10 eV for O), so the growth that needs the least of that gas is taken, whether or not it is the best. From H₂ gas at 1000 K and 1 bar, whatever else that would form, H⁺ costs −2.45 eV with the Fermi level at the valence-band top.", "At a charge of 0 the defect can capture a hole from the valence-band top, which frees 3.28 eV. The atoms then move, by 4.9 amu^½ Å in mass-weighted distance, and give 2.14 eV to phonons, so the emission peaks at 1.14 eV. Of that relaxation, 0.37 eV is the correction for the cell's size, mostly for the ions' polarisation beyond it. The motion and its forces are only those within the cell. By the forces that set off that motion, the phonons' mean energy is 41 meV, and so the Huang–Rhys factor is 52. That makes the band 0.70 eV wide at half its height in the cold, and 0.86 eV at 300 K. The two states' parabolas cross 0.15 eV up, which is the classical barrier to capture without light. Any error in HSE06's gap passes into these energies. Stiff modes rule the phonons' mean energy, so the Huang–Rhys factor is a lower bound. The hole is taken from its band's edge, though by this method it first traps itself in this crystal, by 0.91 eV, which would lower the zero-phonon line by as much. In our tests in GaN, this method's emission peaks were 0.15 to 0.9 eV too low.", "In r²SCAN the lowest state at a charge of −1 came from the proton's own structure, and lies 2.46 eV below the best from the other starting structures. From +1 to that state the H stays bonded to O, and one Se–O bond lengthens from 1.74 to 2.67 Å.", "H is bonded at −1 as it is at +1, so it isn't a hydride there, and the two electrons are on the host.", "Steam and hydrogen's other gaseous compounds are counted only as solids at 0 K, so in a crystal that hydrogen reduces easily the true formation energy is higher. With the Fermi level less than 1.67 eV above the valence-band top, or less than 0.63 eV below the conduction-band bottom, its energy is below zero, so it would form until it had pushed the Fermi level back.", "The charge 0 is stable by only 0.05 eV, which is within this method's error, so it may not be stable at all. Only its likeliest places were calculated, so a lower one may have been missed. Only the nearest neighbours are listed, so longer bonds may be left out. HSE06 often makes so wide a gap too narrow, by a few tenths of an eV or, in the widest, by over 2 eV, so levels may lie further from one edge or both than is given, and one just inside the true gap may be missed. The edges' error also passes into the formation energies of charged states, and of those with a shallow or localised carrier.", "Another form of this crystal is 2 meV per atom lower, so this one may be unstable to a distortion that this supercell can't hold."], "on_the_method": {"known_error": "This sort of defect wasn't checked systematically, but donors' levels deeper than 0.1 eV were 0.4 eV from measured ones on average, and anion vacancies' 0.6 eV; formation energies were 0.5 eV off for Schottky and Frenkel pairs, nearly all in halides, and a like calculation of neutral oxygen vacancies was 0.8 eV off."}}, "run_times": {"this_property": ["Our DFT code, r²SCAN single point (24 atoms, 36 k-points): 13 s on 4 vCPUs (AMD EPYC).", "Our DFT code, HSE06 single point with band energies (24 atoms, 16 k-points, bands at 2 k-points): 80 s on 16 vCPUs (AMD EPYC).", "Our DFT code, r²SCAN single point with band energies (24 atoms, 90 k-points, bands at 4 k-points): 21 s on 4 vCPUs (AMD EPYC).", "Our DFT code, r²SCAN DFPT Γ-point phonons, permittivity and Born charges with their ground state (24 atoms, 36 k-points, further k-points of its own for the field's response): 57 s on 16 vCPUs (AMD EPYC).", "pydefect, finite-size charge corrections, 14 runs: 2 to 5 s each on 4 vCPUs (AMD EPYC), summing to 46 s.", "Its runs, timed or not, include those on the perfect crystal, and any on an element, but not those behind its hull of competing phases."]}}